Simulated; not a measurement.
{"formula": "MgB4O5(OH)4·7H2O", "space_group": "P-1", "property": "orbital make-up of the electronic states", "method": {"name": "r²SCAN+rVV10, with Löwdin's projections of the states", "program": "our DFT code", "known_error": "In our tests on 61 crystals, our DFT code and VASP agreed within 0.05 eV on a centre and 1 point on a share nine times in ten, but another choice of orbitals often changes a share by 10 to 60% of itself, and typically moves a centre by 0.1 eV, or by 0.3 for an early metal's d and 0.7 for a metal's p."}, "notes": ["Our DFT code projects the states on free atoms' orbitals, made orthogonal by Löwdin's method, and our own script averages over energy, so counts and shares are approximate.", "A shell's centre is the mean energy of the middle 80% of its filled states, over all its element's atoms, and its marks are the means around their 10% and 90% points. Its count includes its share of the bonds, so a formally empty shell has one too.", "What a shell has below the lowest energy that is counted, as in the 2s bands of N, O and F, is left out, so its count can be short.", "Energies are from the valence-band top, and states are counted down to −12 eV. A shell may have gaps between its marks, so its centre is a mean and needn't be a level. Weight in a distant band can pull a mark far out, and the centre too.", "The shares of the highest filled and the lowest empty state are means over any states that are degenerate with them. Those within 0.3 eV can differ, since a flatter band nearby can outweigh that state.", "The remaining notes are on the crystal's structure and ground state.", "In a crystal of molecules, the gap in r²SCAN+rVV10 was typically 35 to 45% narrower than by G₀W₀ in our tests."], "caution": "Some of these results are doubtful; see the notes after them.", "structure": {"cell": {"a": 7.763, "b": 8.707, "c": 10.455, "alpha": 97.16, "beta": 103.54, "gamma": 108.29}, "sites": [["Mg", "2i", 0.1295, 0.3236, 0.2275], ["H", "2i", 0.0166, 0.1283, 0.3926], ["H", "2i", 0.0541, 0.459, 0.7479], ["H", "2i", 0.0648, 0.7965, 0.3791], ["H", "2i", 0.1088, 0.844, 0.1966], ["H", "2i", 0.1189, 0.8975, 0.9853], ["H", "2i", 0.1421, 1.0033, 0.8744], ["H", "2i", 0.1825, 0.3315, 0.9806], ["H", "2i", 0.1957, 0.2756, 0.492], ["H", "2i", 0.2015, 0.6287, 0.8362], ["H", "2i", 0.214, 0.5051, 0.0643], ["H", "2i", 0.2363, 0.6469, 0.6042], ["H", "2i", 0.2816, 0.8268, 0.1543], ["H", "2i", 0.2965, 0.0987, 0.2041], ["H", "2i", 0.3265, 0.5105, 0.6301], ["H", "2i", 0.3387, 0.5741, 0.427], ["H", "2i", 0.3664, 0.8716, 0.4695], ["H", "2i", 0.4533, 0.2679, 0.2996], ["H", "2i", 0.4686, 0.2677, 0.1098], ["B", "2i", 0.2033, 0.223, 0.7239], ["B", "2i", 0.3088, 0.0354, 0.5889], ["B", "2i", 0.4744, 0.2769, 0.9215], ["B", "2i", 0.4816, 0.6792, 0.3022], ["O", "2i", 0.0264, 0.25, 0.711], ["O", "2i", 0.0747, 0.8951, 0.8883], ["O", "2i", 0.0803, 0.5792, 0.7655], ["O", "2i", 0.1135, 0.2364, 0.3997], ["O", "2i", 0.1354, 0.3878, 0.0438], ["O", "2i", 0.1728, 0.0571, 0.6445], ["O", "2i", 0.204, 0.8967, 0.1514], ["O", "2i", 0.2664, 0.8829, 0.5099], ["O", "2i", 0.2815, 0.2277, 0.8704], ["O", "2i", 0.3389, 0.3477, 0.6806], ["O", "2i", 0.337, 0.5491, 0.332], ["O", "2i", 0.3418, 0.2216, 0.2184], ["O", "2i", 0.337, 0.6101, 0.5898], ["O", "2i", 0.4078, 0.6896, 0.1587], ["O", "2i", 0.4415, 0.7048, 0.9445], ["O", "2i", 0.4802, 0.1583, 0.6097]], "relaxed_in": "r²SCAN+rVV10", "starting_structure": "a calculated one from the Materials Project"}, "values": {"filled_shells": {"H 1s": {"electrons_per_atom": 0.4, "centre_eV": -6.41, "lower_mark_eV": -7.5, "upper_mark_eV": -3.7}, "B 2p": {"electrons_per_atom": 1.1, "centre_eV": -4.85, "lower_mark_eV": -7.3, "upper_mark_eV": -2.3}, "O 2p": {"electrons_per_atom": 5.0, "centre_eV": -3.18, "lower_mark_eV": -7.1, "upper_mark_eV": -0.7}}, "shares_within_0.3_eV_of_the_valence_band_top_percent": {"O 2p": 98, "B 2p": 1, "the rest": 1}, "shares_within_0.3_eV_of_the_conduction_band_bottom_percent": {"H 1s": 41, "O 2p": 3, "B 2p": 2, "the rest": 54}, "shares_of_the_highest_filled_state_percent": {"O 2p": 98, "B 2p": 1, "the rest": 1}, "shares_of_the_lowest_empty_state_percent": {"H 1s": 42, "O 2p": 2, "B 2p": 1, "the rest": 55}}, "ground_state": {"method": "r²SCAN+rVV10", "program": "our DFT code", "energy_above_hull_meV_per_atom": 2, "magnetic_order": "none"}, "notes_on_the_results": {"notes": ["The rest of the states lies in shells that aren't named, such as most elements' outer s, or in no orbital, as between the atoms. At the conduction-band bottom it is so large that the named shells are a poor description. Most metals' empty p shells aren't projected on, so their neighbours' counts and shares take in part of that weight."]}, "run_times": {"this_property": ["Our DFT code, r²SCAN+rVV10 single point with density of states (78 atoms, 36 k-points, 336-point k-mesh for the density of states): 4.7 min on 16 vCPUs (Intel Xeon)."]}}